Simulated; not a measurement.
{"formula": "K2SeCl8", "space_group": "C2/m", "property": "refractive index and optical absorption", "method": {"name": "r²SCAN+rVV10 by independent particles, moved to HSE06's gap, without excitons, local fields, phonons or spin–orbit coupling", "program": "dft", "known_error": "In our tests on 54 crystals with direct gaps over 1.2 eV, it missed the refractive index measured below the gap by 3% on average, while Abbe numbers were about a quarter too high, and absorption near the edge was often only half the measured."}, "notes": ["The onsets share the error of HSE06's gap. In our tests on 150 semiconductors to which it gave 1 to 4 eV, HSE06 missed the measured gap by 0.3 eV on average, and was up to about 1 eV too narrow in ionic ones.", "Coordinates of k are in the reciprocal axes of the conventional cell.", "The remaining notes are on the crystal's structure and ground state.", "The gap of a halide in r²SCAN+rVV10 is typically 25 to 35% too narrow, by our tests."], "structure": {"cell": {"a": 12.658, "b": 6.894, "c": 8.008, "beta": 115.35}, "sites": [["K", "4i", 0.2602, 0, 0.7544], ["Se", "2a", 0, 0, 0], ["Cl", "4i", 0.1613, 0, 0.3104], ["Cl", "4i", 0.4116, 0, 0.4563], ["Cl", "8j", 0.0935, 0.2442, 0.8987]], "relaxed_in": "r²SCAN+rVV10", "starting_structure": "a calculated one from the Alexandria database"}, "values": {"refractive_index_at_long_wavelengths": 2.02, "electronic_permittivity": 4.1, "refractive_index_at_589_nm": 2.17, "refractive_index_at_589_nm_by_polarisation": {"along b": 2.03, "at 5° from c": 2.04, "nearly perpendicular to the bc plane": 2.42}, "birefringence_at_long_wavelengths": 0.273, "birefringence_at_589_nm": 0.389, "abbe_number": 7.4, "onset_of_direct_absorption_at_1_per_μm_eV": 2.87, "onset_above_band_gap_eV": 0.08, "onset_of_direct_absorption_at_10_per_μm_eV": 2.93, "direct_absorption_at_589_nm_per_μm": 0, "efficiency_of_an_ideal_solar_cell_0.5_μm_thick_by_direct_absorption_percent": 5.9}, "ground_state": {"method": "r²SCAN+rVV10", "program": "dft", "energy_above_hull_meV_per_atom": 61, "magnetic_order": "none"}, "notes_on_the_results": {"notes": ["Every transition is moved up by 0.70 eV, which makes the least direct gap 2.87 eV, as in HSE06. The band gap in HSE06 is 2.80 eV, and without phonons nothing is absorbed between the two.", "The transition across r²SCAN+rVV10's least direct gap, at a point near k = (1, 0.24, 0), is weak: its Kane energy 2|p|²/m is 0.54 eV, as a mean over polarisations. The first transition at that point whose mean Kane energy is 1 eV or more lies 0.55 eV higher. But absorption is strong just above that gap, so the transition across the least direct gap doesn't describe the edge.", "Some polarisation reaches 1 per μm at 2.87 eV, and at 3.43 eV all of them do, a spread of 0.56 eV. The first polarisation lies at 55° from a and the last along b, 90° apart.", "Up to 10 eV, the mean ε₂, smoothed by 0.1 eV, has peaks of 1.7 at 3.1 eV, 8.4 at 4.6 eV and 5.5 at 6.0 eV.", "Sunlight (AM1.5G) offers 3.1 mA/cm² above the band gap of 2.80 eV, of which a film 500 nm thick on a mirror, with no reflection at its front, absorbs 2.6 by direct transitions. With only the radiative loss of a perfect absorber with that gap, a film's efficiency would be 5.9%."]}, "run_times": {"this_property": ["HSE06 single point with band energies (11 atoms, 30 k-points, bands at 6 k-points): 46 s on 16 vCPUs (Intel Xeon).", "r²SCAN+rVV10 single point with independent-particle optics (11 atoms, 48 k-points, 102 bands, k·p interpolation between the k-points): 49 s on 4 vCPUs (Intel Xeon).", "r²SCAN+rVV10 single point with independent-particle optics (11 atoms, 48 k-points, 1 k-point for the optics, 21 empty bands): 36 s on 4 vCPUs (Intel Xeon).", "Together these used 18 vCPU-minutes."]}}